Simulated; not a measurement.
{"formula": "Mg3Ni4In2", "space_group": "P-3m1", "property": "relaxed structure and formation energy", "method": {"name": "r²SCAN", "program": "dft", "known_error": "On alloys and other crystals with few anions or none in our tests, it missed measured formation enthalpies by 0.05 eV per atom and volumes by 1.5% on average. Its competing phases and elements may have used any of our builds. Put on one zero, their energies agreed within 0.13 meV per atom in nine of ten, but about one magnetic run in fifty ended in another state."}, "notes": ["A learned potential took the relaxation's first steps, and DFT finished it. No distortion of lower symmetry was looked for, except any that an order of spins or orbitals brings, so the crystal may be unstable against one.", "The hull is built from a list of measured and predicted phases of these elements, in the same method. Most of those were relaxed by a learned potential and then loosely by DFT, which in a few left the potential's cell as it was.", "In our tests the cohesive energies of 22 transition metals missed by 0.4 eV per atom on average, and a compound carries its elements' errors in proportion.", "The states at the Fermi level are averaged over about 0.1 eV.", "A label such as Mg1 counts that element's sites, in the structure's order.", "The formation energy is relative to hcp Mg, ferromagnetic fcc Ni and tetragonal In.", "Our list of phases has no other structure of this formula, so none was compared."], "values": {"formation_energy_eV_per_atom": -0.149, "energy_above_hull_meV_per_atom": 52, "cohesive_energy_eV_per_atom": 3.32, "band_gap_eV": 0.0, "states_at_fermi_level_per_eV_per_atom": 0.53, "unenhanced_sommerfeld_coefficient_mJ_per_K2_per_mol_of_atoms": 1.25, "density_g_per_cm3": 6.66, "volume_Å3_per_atom": 14.88, "magnetic_order": "none", "dimensions_of_bonding": 3, "is_polar": false, "nearest_neighbours_Å": {"Mg–Ni": 2.59, "Ni–In": 2.61}, "neighbours": {"Mg1": "8 Ni (6 at 2.66 and 2 at 2.78 Å) and 6 In at 3.06 Å", "Mg2": "4 Ni (1 at 2.59 and 3 at 2.60 Å), 3 Mg at 2.82 Å and 4 In (1 at 2.98 and 3 at 3.04 Å)", "Ni1": "4 Mg (3 at 2.60 and 1 at 2.78 Å), 1 Ni at 2.63 Å and 3 In at 2.71 Å", "Ni2": "4 Mg (1 at 2.59 and 3 at 2.66 Å), 4 In (1 at 2.61 and 3 at 2.66 Å) and 3 Ni at 3.05 Å", "In": "7 Ni (1 at 2.61, 3 at 2.66 and 3 at 2.71 Å) and 7 Mg (1 at 2.98, 3 at 3.04 and 3 at 3.06 Å)"}, "lowest_mixture_of_other_formulas": [{"formula": "MgNiIn", "space_group": "Fddd", "share_of_atoms": 0.667, "formation_energy_eV_per_atom": -0.218, "structure_is_from": "Alexandria"}, {"formula": "MgNi2", "space_group": "P6_3/mmc", "share_of_atoms": 0.333, "formation_energy_eV_per_atom": -0.167, "structure_is_from": "the Materials Project"}], "energy_above_that_mixture_meV_per_atom": 52}, "structure": {"cell": {"a": 4.349, "c": 8.178}, "sites": [["Mg", "1a", 0, 0, 0], ["Mg", "2d", "1/3", "2/3", 0.4222], ["Ni", "2c", 0, 0, 0.3394], ["Ni", "2d", "1/3", "2/3", 0.1055], ["In", "2d", "1/3", "2/3", 0.7868]], "relaxed_in": "r²SCAN", "before_relaxation": {"source": "a calculated one from the Alexandria database", "space_group": "P-3m1", "cell": {"a": 4.386, "c": 8.305}, "sites": [["Mg", "1a", 0, 0, 0], ["Mg", "2d", "1/3", "2/3", 0.422], ["Ni", "2c", 0, 0, 0.3418], ["Ni", "2d", "1/3", "2/3", 0.1053], ["In", "2d", "1/3", "2/3", 0.7874]]}}, "notes_on_the_results": {"notes": ["No lower state came from starting with parallel or opposed spins. The first, coarse run had moments, which died in the relaxation."]}, "run_times": {"relaxation_and_ground_state": ["The learned potential PET-OMat, first guess at the structure, which DFT may not use (9 atoms): 12 s on 4 vCPUs (AMD EPYC).", "r²SCAN single point, 7 runs (9 atoms): from 7 s (288 k-points, light settings) to 19 s (288 k-points, spin-polarised, light settings) on 4 vCPUs (AMD EPYC), summing to 1.7 min.", "r²SCAN single point, 4 runs (18 atoms, 144 k-points, spin-polarised, light settings): 8 to 25 s each on 16 vCPUs (AMD EPYC), summing to 65 s.", "r²SCAN relaxation, 3 runs (9 atoms): from 11 s to 14 s (both of those: 375 k-points, spin-polarised, 5 steps) on 16 vCPUs (AMD EPYC), summing to 36 s.", "r²SCAN single point with band energies (9 atoms, 405 k-points, bands at 208 k-points): 10 s on 16 vCPUs (AMD EPYC).", "Together these used 37 vCPU-minutes."]}}